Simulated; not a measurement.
{"formula": "Sr2CuO2Br", "space_group": "R-3m", "property": "point defect", "of": {"defect": "Br vacancy"}, "method": {"name": "r²SCAN supercell at one k-point, searched from several starting structures in PBEsol, corrected for its size, and set against HSE06's band edges", "program": "VASP 6.6.1, with our DFT code for the band edges and the permittivity, and pydefect 0.10.1 for the correction", "known_error": "Seven anion vacancies' levels were 0.6 eV from measured ones on average; formation energies were 0.5 eV off for Schottky and Frenkel pairs, nearly all in halides, and a like calculation of neutral oxygen vacancies was 0.8 eV off."}, "notes": ["Charges from +1 to −1 were calculated, in a supercell of 48 atoms whose images lie 10.7 Å apart. There, at one mean-value k-point, away from Γ, VASP relaxed six defect structures with PBEsol, and then, with r²SCAN, the best at each charge that the defect held. A relaxation stops, often at its first step in the second functional, once it is predicted to gain under 4 meV more in the first or 8 meV in the second, and that gain is counted. One that runs out of steps may have up to 50 meV left. The size correction (after Kumagai and Oba) uses a static permittivity of 7.4.", "The remaining notes are on the crystal's structure and ground state.", "r²SCAN puts Cu's and Ag's filled d levels too high, so such a compound's gap is typically 0.8 to 1.5 eV too narrow, and can close."], "caution": "Some of these results are doubtful; see the notes after them.", "values": {"host_band_gap_eV": 4.18, "stable_charges": [1, 0], "transition_levels": [{"charges": "+1/0", "above_valence_band_eV": 2.73, "below_conduction_band_eV": 1.46}], "formation_energy_with_fermi_level_at_valence_band_top_eV": {"+1": -0.1, "0": 2.63}, "formation_energy_with_fermi_level_in_mid_gap_eV": 1.99, "growth_for_these_energies": {"favours_the_defect": "most", "chemical_potentials_from_elements_at_0_K_eV": {"Br": -1.79}, "in_equilibrium_with": ["elemental Cu", "solid SrO from the Materials Project"]}, "opposite_growth": {"chemical_potentials_from_elements_at_0_K_eV": {"Br": -1.65}, "in_equilibrium_with": ["solid Sr₂CuO₂Br₂ from the Materials Project"], "adds_to_formation_energy_eV": 0.14}, "unpaired_electrons": {"+1": 0, "0": 1}, "capture_of_a_carrier": {"charge_before": 0, "captures": "hole", "zero_phonon_line_eV": 2.73, "relaxation_energy_eV": 0.71, "mean_phonon_energy_meV": 26, "huang_rhys_factor": 27.3, "classical_barrier_to_nonradiative_capture_eV": 1.43, "emission_peak_if_radiative_eV": 2.02, "emission_width_at_300_K_eV": 0.47}}, "structure": {"cell": {"a": 4.043, "c": 28.322}, "sites": [["Sr", "6c", 0, 0, 0.2475], ["Cu", "3a", 0, 0, 0], ["O", "6c", 0, 0, 0.0633], ["Br", "3b", 0, 0, 0.5]], "relaxed_in": "r²SCAN", "starting_structure": "a measured one from the Crystallography Open Database"}, "ground_state": {"method": "r²SCAN", "program": "our DFT code", "energy_above_hull_meV_per_atom": 0, "magnetic_order": "none"}, "notes_on_the_results": {"notes": ["Aligned by the mean electrostatic potential, HSE06's valence-band top lies 1.10 eV below r²SCAN's, and its conduction-band bottom 0.23 eV above r²SCAN's, whose gap is 2.85 eV with the supercell's settings. Unless it is said below, a deep level stays put while those edges move, so its depth changes by that edge's shift.", "No negative state was found to be stable in the gap (though the crossing (0/−1) lies only 0.18 eV inside the conduction band).", "At a charge of +1, its 6 nearest Sr (at first 3.27 Å away) move about 0.15 Å outwards, and its 6 nearest O (at first 3.74 Å away) move about 0.05 Å inwards. At a charge of 0, with one unpaired electron, its 6 nearest Sr (at first 3.27 Å away) move by under 0.05 Å on average, and its 6 nearest O (at first 3.74 Å away) move by under 0.05 Å on average.", "At a charge of 0 the defect can capture a hole from the valence-band top, which frees 2.73 eV. The atoms then move, by 4.8 amu^½ Å in mass-weighted distance, and give 0.71 eV to phonons, so the emission peaks at 2.02 eV. Of that relaxation, 0.29 eV is the correction for the cell's size, mostly for the ions' polarisation beyond it. The motion and its forces are only those within the cell. By the forces that set off that motion, the phonons' mean energy is 26 meV, and so the Huang–Rhys factor is 27. That makes the band 0.32 eV wide at half its height in the cold, and 0.47 eV at 300 K. The two states' parabolas cross 1.4 eV up, which is the classical barrier to capture without light. Any error in HSE06's gap passes into these energies. Stiff modes rule the phonons' mean energy, so the Huang–Rhys factor is a lower bound. The hole is taken from its band's edge, though by this method it first traps itself in this crystal, by 0.50 eV, which would lower the zero-phonon line by as much. In our tests in GaN, this method's emission peaks were 0.15 to 0.9 eV too low.", "These numbers aren't settled, and are only for information. With the Fermi level at the valence-band top, the formation energy came out at 7.00 eV at a charge of −1.", "Br₂ and O₂ are taken as no richer than at 1000 K and 1 bar, and all else is at 0 K. With the Fermi level less than 0.10 eV above the valence-band top its energy is below zero, so it would form until it had pushed the Fermi level back.", "HSE06 often makes so wide a gap too narrow, by a few tenths of an eV or, in the widest, by over 2 eV, so levels may lie further from one edge or both than is given, and one just inside the true gap may be missed. The edges' error also passes into the formation energies of charged states, and of those with a shallow or localised carrier."]}, "run_times": {"this_property": ["Our DFT code, r²SCAN single point (6 atoms, 100 k-points): 4 s on 4 vCPUs (AMD EPYC).", "Our DFT code, HSE06 single point with band energies (6 atoms, 100 k-points, bands at 1 k-point): 21 s on 16 vCPUs (AMD EPYC).", "Our DFT code, r²SCAN single point with band energies (6 atoms, 144 k-points, bands at 4 k-points): 4 s on 4 vCPUs (AMD EPYC).", "Our DFT code, r²SCAN DFPT Γ-point phonons, permittivity and Born charges with their ground state (6 atoms, 121 k-points, further k-points of its own for the field's response): 15 s on 16 vCPUs (AMD EPYC).", "pydefect, finite-size charge corrections, 7 runs: 2 to 3 s each on 4 vCPUs (Intel Xeon), summing to 16 s.", "Its runs, timed or not, include those on the perfect crystal, and any on an element, but not those behind its hull of competing phases."]}}